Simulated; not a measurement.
{"formula": "La2PtCu", "space_group": "Pmc2_1", "property": "surface energy and work function", "of": {"face": "(1 0 0)", "terminations": ["LaPt, with LaCu at 2.30 Å beneath it as cut", "LaCu, with LaPt at 2.30 Å beneath it as cut"]}, "method": {"name": "r²SCAN on a slab", "program": "dft", "known_error": "In our r²SCAN tests, work functions were 0.2 eV too low on average and up to 0.7 (37 faces of 16 crystals), and five elements' mean surface energies within 21% of measurement; compounds' are untested."}, "notes": ["The surface stress is rough: in our test on one face of a metal, it went from 0.8 to 1.9 N/m with the mesh and the thickness.", "The cut breaks 13.7 La–La (3.78 to 3.94 Å), 9.1 La–Cu (3.12 to 3.17 Å), 9.1 La–Pt (3.11 to 3.16 Å) and 4.6 Pt–Cu (2.80 Å) bonds per nm², for the two new faces together.", "The slab's two sides differ, so its energy and stress are their means, and any pair of numbers is in the order of the terminations.", "The slab is bare and stoichiometric. A learned potential (PET-OMat) chose its cut and starting positions, from which r²SCAN relaxed it, with its middle held. A reconstruction may have been missed, and no other thickness was tried.", "The values leave out spin–orbit coupling."], "values": {"mean_surface_energy_J_per_m2": 1.0, "work_function_eV": [2.91, 2.96], "mean_tensile_surface_stress_averaged_over_directions_N_per_m": 1.0, "outer_atoms_move_out_from_slab_middle_A": [{"La": 0.11, "Pt": -0.26}, {"La": -0.1, "Cu": -0.18}]}, "structure": {"cell": {"a": 4.594, "b": 5.777, "c": 7.576}, "sites": [["La", "2a", 0, 0.1222, 0], ["La", "2b", 0.5, 0.3875, 0.3701], ["Pt", "2a", 0, 0.3783, 0.6459], ["Cu", "2b", 0.5, 0.1188, 0.7216]], "relaxed_in": "r²SCAN", "starting_structure": "a calculated one from the Open Quantum Materials Database", "slab": {"atoms": 24, "thickness_A": 13.8, "surface_cell": {"a": 5.78, "b": 7.58, "gamma": 90.0}}}, "ground_state": {"method": "r²SCAN", "program": "dft", "energy_above_hull_meV_per_atom": 13, "magnetic_order": "none"}, "run_times": {"this_property": ["The learned potential PET-OMat, first guess at the structure, which DFT may not use (8 atoms): 8 s on 4 vCPUs (AMD EPYC).", "The learned potential PET-OMat, screening and relaxations of candidate slabs, 4 runs (at most 112 atoms): from 44 s (1 face) to 2.3 min (13 faces) on 16 vCPUs, summing to 4.6 min.", "r²SCAN relaxation in a fixed cell, 6 runs (cell with vacuum): from 34 s (24 atoms, 40 k-points, 5 steps) to 2.6 min (48 atoms, 24 k-points, 6 steps) on 16 vCPUs, summing to 8.4 min.", "r²SCAN single point, 11 runs: from 19 s (8 atoms, 1,152 k-points) to 4.9 min (48 atoms, 48 k-points, cell with vacuum) on 16 vCPUs, summing to 16 min.", "Together these used 7.8 vCPU-hours.", "These runs were for 6 cuts of its faces together."]}}